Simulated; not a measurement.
{"formula": "Ba3Sn2P4", "space_group": "P2_1/c", "property": "point defect", "of": {"defect": "interstitial H"}, "method": {"name": "r²SCAN+rVV10 supercell at one k-point, searched from several starting structures in PBEsol, corrected for its size, and set against HSE06's band edges", "program": "VASP 6.6.1, with our DFT code for the band edges and the permittivity, and pydefect 0.10.1 for the correction", "known_error": "Hydrogen's levels were 0.07 eV from measured ones on average in eight semiconductors; formation energies were 0.5 eV off for Schottky and Frenkel pairs, nearly all in halides, and a like calculation of neutral oxygen vacancies was 0.8 eV off."}, "notes": ["Charges from +1 to −1 were calculated, in a supercell of 108 atoms whose images lie 13.1 Å apart. There, at one mean-value k-point, away from Γ, VASP relaxed 13 defect structures with PBEsol, and then, with r²SCAN+rVV10, the best at each charge that the defect held. A relaxation stops, often at its first step in the second functional, once it is predicted to gain under 4 meV more in the first or 8 meV in the second, and that gain is counted. One that runs out of steps may have up to 50 meV left. The size correction (after Kumagai and Oba) uses a static permittivity of 16.8 to 18.2 by axis.", "H₂ is taken as no richer than at 1000 K and 1 bar, and all else is at 0 K.", "Only its likeliest places were calculated, so a lower one may have been missed. Only the nearest neighbours are listed, so longer bonds may be left out."], "caution": "The crystal's structure or ground state is in some doubt; see the notes after the results.", "values": {"host_band_gap_eV": 1.34, "stable_charges": [1, -1], "transition_levels": [{"charges": "+1/-1", "above_valence_band_eV": 1.1, "below_conduction_band_eV": 0.24}], "formation_energy_with_fermi_level_at_valence_band_top_eV": {"+1": 0.02, "-1": 2.23}, "formation_energy_with_fermi_level_in_mid_gap_eV": 0.69, "growth_for_these_energies": {"favours_the_defect": "most", "chemical_potentials_from_elements_at_0_K_eV": {"H": -0.71}, "in_equilibrium_with": ["H₂ gas at 1000 K and 1 bar"]}}, "structure": {"cell": {"a": 7.906, "b": 19.331, "c": 7.878, "beta": 112.82}, "sites": [["Ba", "4e", 0.1813, 0.1955, 0.0515], ["Ba", "4e", 0.233, 0.0614, 0.5481], ["Ba", "4e", 0.2968, 0.688, 0.9302], ["Sn", "4e", 0.2276, 0.5055, 0.5542], ["Sn", "4e", 0.3542, 0.6203, 0.413], ["P", "4e", 0.0268, 0.5571, 0.7099], ["P", "4e", 0.0694, 0.6793, 0.1989], ["P", "4e", 0.4421, 0.1897, 0.8166], ["P", "4e", 0.4688, 0.072, 0.2811]], "relaxed_in": "r²SCAN+rVV10", "starting_structure": "a measured one from the Crystallography Open Database"}, "ground_state": {"method": "r²SCAN+rVV10", "program": "our DFT code", "energy_above_hull_meV_per_atom": 0, "magnetic_order": "none"}, "notes_on_the_results": {"notes": ["Aligned by the mean electrostatic potential, HSE06's valence-band top lies 0.23 eV below r²SCAN+rVV10's, and its conduction-band bottom 0.18 eV above r²SCAN+rVV10's, whose gap is 0.94 eV with the supercell's settings. These values leave out spin–orbit coupling, which hardly changes the ground state's gap. Unless it is said below, a deep level stays put while those edges move, so its depth changes by that edge's shift.", "The level (+1/−1) takes more than one electron at once (negative U), and there the charge 0 lies 0.22 eV higher by a hydrogen-like estimate.", "At a charge of +1, it has 1 P at 1.44 Å. At a charge of −1, it has 4 Ba at 2.59 to 2.63 Å and 3 P at 2.92 to 3.08 Å.", "The remaining notes are on the crystal's structure and ground state.", "At its size, the gap in r²SCAN+rVV10 is typically 20 to 40% too narrow, by our tests, and can be under half the real one."]}, "run_times": {"this_property": ["Our DFT code, r²SCAN single point (36 atoms, 10 k-points): 37 s on 4 vCPUs (AMD EPYC).", "Our DFT code, r²SCAN single point (36 atoms, 48 k-points): 29 s on 16 vCPUs (AMD EPYC).", "Our DFT code, r²SCAN single point with band energies, 3 runs (36 atoms, 10 k-points): from 17 s (bands at 10 k-points) to 42 s (bands at 43 k-points) on 16 vCPUs (AMD EPYC), summing to 78 s.", "Our DFT code, HSE06 single point with band energies (36 atoms, 6 k-points, bands at 3 k-points): 5.1 min on 32 vCPUs (AMD EPYC).", "Our DFT code, r²SCAN single point with band energies (36 atoms, 20 k-points, bands at 4 k-points): 21 s on 16 vCPUs (AMD EPYC).", "Our DFT code, r²SCAN DFPT Γ-point phonons, permittivity and Born charges with their ground state (36 atoms, 24 k-points, further k-points of its own for the field's response): 8.5 min on 16 vCPUs (AMD EPYC).", "pydefect, finite-size charge corrections, 22 runs: 2 to 8 s each on 4 vCPUs (AMD EPYC), summing to 78 s.", "Its runs, timed or not, include those on the perfect crystal, and any on an element, but not those behind its hull of competing phases."]}}